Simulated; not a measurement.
{"formula": "La2Ga3Sn3", "space_group": "Pmmm", "property": "Mössbauer parameters", "of": {"nucleus": "119Sn"}, "method": {"name": "r²SCAN", "program": "dft", "known_error": "In our tests its isomer shifts missed 27 measured ones by 0.12 mm/s on average, and its splittings were typically a quarter off, and too large for tin(II)."}, "notes": ["The parameters are for atoms at rest. Velocities are for the γ ray of 23.87 keV. The splitting has the sign of eQVzz, for the excited level's tabulated quadrupole moment Q of −132 mb (Stone, IAEA, INDC(NDS)-0833, 2021). A site's number counts its element's sites in the structure's order.", "The isomer shift is against CaSnO₃ or SnO₂, from the density at the nucleus by a straight line that is fitted to the measured shifts of 27 sites. How well it ranks similar crystals hasn't been tested.", "Spin–orbit coupling is left out, which can move the gradients at and beside Sn. In our tests it moved some heavy elements' by next to nothing, and Bi's in Bi₂Se₃ by over half.", "Where the asymmetry is near 1, the signs and Vzz's axis say little.", "The remaining notes are on the crystal's structure and ground state.", "r²SCAN puts grey tin, the reference for Sn, about 0.1 eV per atom too far below white tin, the metal (against the real difference in Mehl et al., arXiv:2010.07168). So a metal's formation energy can be about 0.1 eV too high for each Sn atom, as our fit to measured intermetallics also finds, with a wide scatter. That changes its energy above the hull only where elemental Sn is a competing phase."], "structure": {"cell": {"a": 4.5, "b": 4.57, "c": 9.688}, "sites": [["La", "2q", 0, 0, 0.2462], ["Ga", "1b", 0.5, 0, 0], ["Ga", "2t", 0.5, 0.5, 0.2177], ["Sn", "1d", 0.5, 0, 0.5], ["Sn", "1e", 0, 0.5, 0], ["Sn", "1g", 0, 0.5, 0.5]], "relaxed_in": "r²SCAN", "starting_structure": "a guess, made by putting other elements into another crystal's structure, and relaxing or resizing it with learned potentials"}, "values": {"sites": {"Sn1": {"isomer_shift_mm_per_s": 2.32, "quadrupole_splitting_mm_per_s": -1.57, "Vzz_1e21_V_per_m2": 17.5, "asymmetry": 0.72, "Vzz_axis": "along b"}, "Sn2": {"isomer_shift_mm_per_s": 2.21, "quadrupole_splitting_mm_per_s": -1.18, "Vzz_1e21_V_per_m2": 14.2, "asymmetry": 0.18, "Vzz_axis": "along a"}, "Sn3": {"isomer_shift_mm_per_s": 2.33, "quadrupole_splitting_mm_per_s": -1.55, "Vzz_1e21_V_per_m2": 16.9, "asymmetry": 0.81, "Vzz_axis": "along a"}}, "mean_isomer_shift_mm_per_s": 2.29}, "ground_state": {"method": "r²SCAN", "program": "dft", "energy_above_hull_meV_per_atom": 88, "magnetic_order": "none"}, "notes_on_the_results": {"notes": ["By Löwdin's projections, Sn1's valence shell holds 1.44 s and 2.51 p electrons, of which the p orbital along the axis of Vzz holds 0.73 electrons, and the two across it 0.89 each on average; Sn2's valence shell holds 1.32 s and 2.47 p electrons, of which the p orbital along the axis of Vzz holds 0.73 electrons, and the two across it 0.87 each on average; Sn3's valence shell holds 1.44 s and 2.50 p electrons, of which the p orbital along the axis of Vzz holds 0.72 electrons, and the two across it 0.89 each on average. These counts move charge from anions to cations, so they compare only between sites with like neighbours, and to about 0.03 electron. In our tests an imbalance of under 0.2 electron followed the gradient poorly. In a few test crystals an s electron was worth about +3.6 mm/s of shift, and a p electron −0.4."]}, "run_times": {"this_property": ["r²SCAN single point with electric field gradients, 2 runs (8 atoms): 15 s (968 k-points) and 17 s (2,028 k-points) on 16 vCPUs (AMD EPYC).", "r²SCAN single point (8 atoms, 448 k-points): 29 s on 4 vCPUs (AMD EPYC).", "Together these used 10 vCPU-minutes."]}}